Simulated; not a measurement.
{"title": "Mg(C₅H₅)₂(g) → MgC₅H₅* + C₅H₅*, at two top atoms that face each other across a trough (bare Ga and bare As) on GaAs(110)", "sort": "dissociative adsorption", "process": "epitaxy on GaAs from the vapour, or its doping, pretreatment or contamination", "equation": "Mg(C₅H₅)₂(g) → MgC₅H₅* + C₅H₅*", "surface": "GaAs(110): unreconstructed, and the face of cleavage rather than the usual one of growth. It is clean. The site is two top atoms that face each other across a trough (Ga and As), which are bare. In the equation, * marks a group on the surface.", "molecules": ["magnesocene"], "series": [{"series": "dissociative adsorption, as the reaction changes (crystal: GaAs; face: (110); cover of the other sites: none; at two top atoms that face each other across a trough (bare Ga and bare As))", "what_changes": "the reaction", "here": "Mg(C₅H₅)₂(g) → MgC₅H₅* + C₅H₅*"}, {"series": "dissociative adsorption, as the crystal changes (reaction: Mg(C₅H₅)₂(g) → MgC₅H₅* + C₅H₅*; face: (110); cover of the other sites: none; site: two top atoms that face each other across a trough)", "what_changes": "the crystal", "here": "GaAs, at two top atoms that face each other across a trough (bare Ga and bare As)"}, {"series": "dissociative adsorption, as the site changes (reaction: Mg(C₅H₅)₂(g) → MgC₅H₅* + C₅H₅*; crystal: GaAs; face: (110); cover of the other sites: none)", "what_changes": "the site", "here": "at two top atoms that face each other across a trough (bare Ga and bare As)"}], "method": {"slab": "The slab has 5 atomic layers, and was built at the bulk's r²SCAN+rVV10 lattice constants. Its lowest layer is held, as is the underside's ending of H. The top's reconstruction and cover were chosen, and weren't tested against others. For this record DFT relaxed all but the 24 held atoms of the slab's 72 (Ga₃₀As₃₀H₁₂), in a periodic cell of 11.98 by 11.30 Å at 90° (1.35 nm²) that is 27.5 Å high.", "dft": "Plane-wave PAW DFT in our DFT code, with a cutoff of 510 eV (around which the plane waves fade out), a 2×2 mesh of k-points shifted from Γ by 0.5 and 0.5 of a step, Gaussian smearing of 0.02 eV and a dipole correction. Each gas is one molecule in a box, at the same cutoff. Structures were converged on r²SCAN+rVV10's own forces, to 0.03 eV/Å unless a doubt says otherwise, by our optimiser, in which a learned potential only chooses the next point. Each energy is then a single point with a search for lower electronic states, magnetic ones included. The values in HSE06-D3(BJ), rev-vdW-DF2 and RPBE are such single points on r²SCAN+rVV10's structures, and not those methods' own minima or saddles. RPBE has no dispersion term, so can put a state that dispersion binds, as it does a large adsorbed molecule, far too high.", "search": "Paths were searched with the potential PET-MAD (PET-MAD-S 1.6, learned from r²SCAN without spin), with D3(BJ) added. From 2 choices of reacting atoms it relaxed 127 poses with the bonds half made, tried to climb from 17 of them to saddles, and drove the bonds from 10 other starts, and found 5 paths, repeats included. The choices were of these sorts: MgC₅H₅ goes to the Ga atom and C₅H₅ to the As atom; MgC₅H₅ goes to the As atom and C₅H₅ to the Ga atom. 2 of the lowest paths were then tried in DFT. The record gives one that runs downhill from the gas if there is one, and otherwise the lowest, preferring those without side reactions. Each saddle has a negative curvature in DFT, and was followed down on both sides. A lower path, or another reaction altogether, may exist. Any barrier between the gas and the path's start wasn't searched for in DFT.", "warnings": "The optimiser's points go through the program's interface for dynamics, which can warn of a trajectory's energy whenever the search jumps to an unrelated structure. A real change of electronic state at a given structure shows against its single point, and is then listed as a doubt."}, "known_errors": ["This sort of step missed our check against measurements. Against 3 measured activation energies of hydrides' and HCl's sticking on Si(001) and Ge(001), with zero-point terms added and the lowest of our mechanisms for each, r²SCAN+rVV10 was off by 0.33 eV on average (98% of their mean size), and too low in each. On the same structures the error was 0.26 eV (77%) in HSE06-D3(BJ), 0.21 eV (62%) in rev-vdW-DF2, 0.19 eV (57%) in RPBE. An apparent activation energy of sticking is only a rough measure of the saddle's energy from the gas.", "In 94 random steps of this kind, a second search with two to four times the tries found a path more than 0.1 eV lower, or one with no barrier, in 6, where barriers averaged 1.0 eV. Six slower ones hadn't ended, and neither search can find a mechanism that wasn't among its routes.", "On our structures, mostly of non-metals, VASP's single points repeated 133 of r²SCAN+rVV10's barriers to 0.008 eV on average (1% of their mean size), and 159 reaction energies to 0.012 eV (1%). A finer k-mesh moved such values by under 0.01 eV on average (under 1%), and by 0.17 eV at most.", "Energies are electronic ones, extrapolated to no smearing, with no zero-point, thermal or entropy terms and no spin–orbit coupling. They hold for this slab and coverage, and the slab's size wasn't varied for this case."], "reacting_bonds": {"site_and_mechanism": "MgC₅H₅ goes to the Ga atom and C₅H₅ to the As atom", "bonds_to_form": ["Mg73–Ga5", "C74–As8"], "bonds_to_break": ["Mg73–C74", "Mg73–C75", "Mg73–C76", "Mg73–C77", "Mg73–C78"]}, "outcome": "4 saddles were found on the path.", "values": [{"quantity": "barrier", "definition": "The energy of saddle 4 less that of intermediate 3. It's the path's largest rise from a minimum to a later saddle. In RPBE, another of the path's saddles or minima gives a larger value, which is the one given.", "eV": null}, {"quantity": "saddle's energy from the gas", "definition": "The energy of saddle 4 less that of the reactants apart. It's negative where the saddle lies below the gas's level.", "eV": null}, {"quantity": "reverse barrier", "definition": "The energy of saddle 4 less that of the path's end. It's the largest such rise on the way back from the path's end.", "eV": null}, {"quantity": "largest rise", "definition": "Each method's own largest rise from one state to a later one, between the reactants and the products, among the states that it calculated. In r²SCAN+rVV10 it's from intermediate 3 to saddle 4.", "eV": null}, {"quantity": "adsorption energy", "definition": "The energy of intermediate 1 less that of the reactants apart. It's negative where the gas binds, before it reacts. In that state a ligand has slipped on its centre (Mg73–C85, Mg73–C86 and Mg73–C87 parted). Only places near the reacting sites were searched.", "eV": {"r²SCAN+rVV10": -0.91, "HSE06-D3(BJ)": -1.2, "rev-vdW-DF2": -0.75, "RPBE": 0.43}, "agreement": "The slab's 3 methods with dispersion agree on the sign, and span 0.45 eV, or 49% of r²SCAN+rVV10's value. RPBE, without dispersion, has the opposite sign to r²SCAN+rVV10."}, {"quantity": "reaction energy", "definition": "The energy of the path's end less that of the reactants apart. It's negative where the step releases energy. The product is the minimum in which this path ends, and may not be the lowest.", "eV": null}], "notes": ["No rate is given, since the barrier or the vibrations that were calculated don't support one."], "states": {"about": "All of these are r²SCAN+rVV10's, unless a key names another method. An atom's number is its place in the cell, and a bonded neighbour is any atom within about 1.3 times the sum of the covalent radii, which at a saddle can be a mere contact. Energies count from the surface before the step, with any arriving gas far away. An imaginary wavenumber is from DFT's curvature along a direction that the optimiser's model gave, so its size is a lower limit. A slab's gap and edges are those of the whole thin slab at its k-points, surface states and underside included, so they aren't the material's own. Those points omit Γ, so they can overstate even the slab's gap, and serve only to compare states. Where a molecule has no bound empty level, its LUMO is a state of its box. The dipole is the whole cell's, and is positive where its positive end is on top.", "in_order": [{"state": "the surface before the step", "is": "a minimum", "bonded_neighbours_Å": {"Ga5": "As17 2.41, As2 2.42, As3 2.42", "As8": "Ga11 2.42, Ga10 2.42, Ga20 2.47"}, "bader_charges_e": {"Ga5": 0.68, "As8": -0.63}, "gap_eV": {"r²SCAN+rVV10": 1.73, "HSE06-D3(BJ)": 2.11}, "band_edges_from_the_vacuum_eV": {"r²SCAN+rVV10": {"highest_filled": -5.48, "lowest_empty": -3.75}, "HSE06-D3(BJ)": {"highest_filled": -5.66, "lowest_empty": -3.54}}, "dipole_e_Å": -0.12}, {"state": "the arriving gas", "is": "a molecule of MgC₁₀H₁₀", "lengths_Å": {"Mg73–C74": 2.32, "Mg73–C75": 2.32, "Mg73–C76": 2.32, "Mg73–C77": 2.32, "Mg73–C78": 2.32}, "bonded_neighbours_Å": {"Mg73": "10 C at 2.32 to 2.32", "C74": "H79 1.08, C78 1.42, C75 1.42, Mg73 2.32", "C75": "H80 1.08, C76 1.42, C74 1.42, Mg73 2.32", "C76": "H81 1.08, C75 1.42, C77 1.42, Mg73 2.32", "C77": "H82 1.08, C78 1.42, C76 1.42, Mg73 2.32", "C78": "H83 1.08, C74 1.42, C77 1.42, Mg73 2.32"}, "bader_charges_e": {"Mg73": 1.71, "C74": -0.2, "C75": -0.2, "C76": -0.2, "C77": -0.2, "C78": -0.2}, "homo_lumo_gap_eV": {"r²SCAN+rVV10": 5.24, "HSE06-D3(BJ)": 5.37}}, {"state": "the path's start", "is": "a minimum", "energy_eV": -0.81, "lengths_Å": {"Mg73–Ga5": 6.37, "C74–As8": 6.92, "Mg73–C74": 2.3, "Mg73–C75": 2.31, "Mg73–C76": 2.3, "Mg73–C77": 2.3, "Mg73–C78": 2.3}, "bonded_neighbours_Å": {"Ga5": "As17 2.40, As2 2.41, As3 2.42", "As8": "Ga11 2.41, Ga20 2.44, Ga10 2.44", "Mg73": "10 C at 2.30 to 2.38", "C74": "H79 1.08, C75 1.42, C78 1.42, Mg73 2.30", "C75": "H80 1.08, C74 1.42, C76 1.42, Mg73 2.31", "C76": "H81 1.08, C75 1.42, C77 1.42, Mg73 2.30", "C77": "H82 1.08, C78 1.42, C76 1.42, Mg73 2.30", "C78": "H83 1.08, C77 1.42, C74 1.42, Mg73 2.30"}, "bader_charges_e": {"Ga5": 0.68, "As8": -0.63, "Mg73": 1.71, "C74": -0.2, "C75": -0.2, "C76": -0.21, "C77": -0.21, "C78": -0.21, "sum over the atoms from the gas": 0.08}, "gap_eV": {"r²SCAN+rVV10": 1.74, "HSE06-D3(BJ)": 2.13}, "dipole_e_Å": 0.45, "other_bonds_since_the_reactants": "Ga10–C88 formed"}, {"state": "saddle 1", "is": "a saddle", "energy_eV": -0.74, "lengths_Å": {"Mg73–Ga5": 5.24, "C74–As8": 5.94, "Mg73–C74": 2.32, "Mg73–C75": 2.33, "Mg73–C76": 2.33, "Mg73–C77": 2.32, "Mg73–C78": 2.31}, "angles_deg": {"C74–Mg73–Ga5": 87, "C75–Mg73–Ga5": 69, "C76–Mg73–Ga5": 91, "C77–Mg73–Ga5": 125, "C78–Mg73–Ga5": 123, "Mg73–C74–As8": 117}, "imaginary_wavenumber_per_cm": 31, "bonded_neighbours_Å": {"Ga5": "As17 2.39, As3 2.41, As2 2.42", "As8": "Ga11 2.41, Ga20 2.43, Ga10 2.45", "Mg73": "10 C at 2.28 to 2.62", "C74": "H79 1.08, C75 1.42, C78 1.42, Mg73 2.32", "C75": "H80 1.08, C76 1.42, C74 1.42, Mg73 2.33", "C76": "H81 1.08, C75 1.42, C77 1.42, Mg73 2.33", "C77": "H82 1.08, C78 1.42, C76 1.42, Mg73 2.32", "C78": "H83 1.08, C77 1.42, C74 1.42, Mg73 2.31"}, "bader_charges_e": {"Ga5": 0.69, "As8": -0.63, "Mg73": 1.72, "C74": -0.21, "C75": -0.2, "C76": -0.21, "C77": -0.19, "C78": -0.2, "sum over the atoms from the gas": 0.12}, "gap_eV": {"r²SCAN+rVV10": 1.73, "HSE06-D3(BJ)": 2.12}, "dipole_e_Å": 0.27, "other_bonds_since_the_reactants": "Ga10–C88 formed"}, {"state": "intermediate 1", "is": "a minimum", "energy_eV": -0.91, "lengths_Å": {"Mg73–Ga5": 4.45, "C74–As8": 5.57, "Mg73–C74": 2.35, "Mg73–C75": 2.35, "Mg73–C76": 2.31, "Mg73–C77": 2.29, "Mg73–C78": 2.31}, "bonded_neighbours_Å": {"Ga5": "As17 2.38, As3 2.40, As2 2.42", "As8": "Ga11 2.40, Ga20 2.42, Ga10 2.45", "Mg73": "C84 2.26, C77 2.29, C78 2.31, C76 2.31, C74 2.35, C75 2.35, C88 2.61, As2 2.66", "C74": "H79 1.08, C75 1.41, C78 1.42, Mg73 2.35", "C75": "H80 1.08, C74 1.41, C76 1.42, Mg73 2.35", "C76": "H81 1.08, C75 1.42, C77 1.42, Mg73 2.31", "C77": "H82 1.08, C78 1.42, C76 1.42, Mg73 2.29", "C78": "H83 1.08, C77 1.42, C74 1.42, Mg73 2.31"}, "bader_charges_e": {"Ga5": 0.7, "As8": -0.62, "Mg73": 1.68, "C74": -0.2, "C75": -0.19, "C76": -0.22, "C77": -0.19, "C78": -0.21, "sum over the atoms from the gas": 0.2}, "gap_eV": {"r²SCAN+rVV10": 1.75, "HSE06-D3(BJ)": 2.14}, "dipole_e_Å": 0.08, "other_bonds_since_the_reactants": "As2–Mg73 and Ga10–C88 formed, and Mg73–C85, Mg73–C86 and Mg73–C87 parted"}, {"state": "saddle 2", "is": "a saddle", "energy_eV": -0.68, "lengths_Å": {"Mg73–Ga5": 4.5, "C74–As8": 4.41, "Mg73–C74": 2.82, "Mg73–C75": 2.79, "Mg73–C76": 2.42, "Mg73–C77": 2.22, "Mg73–C78": 2.48}, "angles_deg": {"C74–Mg73–Ga5": 82, "C75–Mg73–Ga5": 66, "C76–Mg73–Ga5": 83, "C77–Mg73–Ga5": 117, "C78–Mg73–Ga5": 112, "Mg73–C74–As8": 126}, "imaginary_wavenumber_per_cm": 45, "bonded_neighbours_Å": {"Ga5": "As17 2.38, As3 2.39, As2 2.41", "As8": "Ga11 2.40, Ga20 2.44, Ga10 2.46", "Mg73": "C77 2.22, C84 2.28, C76 2.42, C88 2.44, C78 2.48, As2 2.59", "C74": "H79 1.09, C75 1.42, C78 1.43", "C75": "H80 1.08, C76 1.40, C74 1.42", "C76": "H81 1.08, C75 1.40, C77 1.44, Mg73 2.42", "C77": "H82 1.08, C78 1.41, C76 1.44, Mg73 2.22", "C78": "H83 1.08, C77 1.41, C74 1.43, Mg73 2.48"}, "bader_charges_e": {"Ga5": 0.7, "As8": -0.65, "Mg73": 1.68, "C74": -0.21, "C75": -0.08, "C76": -0.2, "C77": -0.28, "C78": -0.17, "sum over the atoms from the gas": 0.25}, "gap_eV": {"r²SCAN+rVV10": 1.79, "HSE06-D3(BJ)": 2.18}, "dipole_e_Å": 0.4, "other_bonds_since_the_reactants": "As2–Mg73 and Ga10–C88 formed, and Mg73–C85, Mg73–C86 and Mg73–C87 parted"}, {"state": "intermediate 2", "is": "a minimum", "energy_eV": -0.88, "lengths_Å": {"Mg73–Ga5": 4.58, "C74–As8": 4.07, "Mg73–C74": 3.38, "Mg73–C75": 3.64, "Mg73–C76": 3.1, "Mg73–C77": 2.36, "Mg73–C78": 2.58}, "other_bonds_since_the_reactants": "As2–Mg73 and Ga4–C74 formed"}, {"state": "saddle 3", "is": "a saddle", "energy_eV": -0.69, "lengths_Å": {"Mg73–Ga5": 4.11, "C74–As8": 3.56, "Mg73–C74": 3.51, "Mg73–C75": 3.85, "Mg73–C76": 3.26, "Mg73–C77": 2.34, "Mg73–C78": 2.6}, "angles_deg": {"C74–Mg73–Ga5": 55, "C75–Mg73–Ga5": 39, "C76–Mg73–Ga5": 44, "C77–Mg73–Ga5": 66, "C78–Mg73–Ga5": 73, "Mg73–C74–As8": 158}, "imaginary_wavenumber_per_cm": 61, "bonded_neighbours_Å": {"Ga5": "As2 2.40, As17 2.46, As3 2.46", "As8": "Ga10 2.40, Ga11 2.40, Ga20 2.47", "Mg73": "C88 2.32, C84 2.33, C87 2.34, C85 2.34, C77 2.34, C86 2.36, C78 2.60, As2 2.60", "C74": "H79 1.08, C78 1.42, C75 1.43", "C75": "H80 1.08, C76 1.40, C74 1.43", "C76": "H81 1.08, C75 1.40, C77 1.42", "C77": "H82 1.08, C78 1.42, C76 1.42, Mg73 2.34", "C78": "H83 1.08, C77 1.42, C74 1.42, Mg73 2.60"}, "bader_charges_e": {"Ga5": 0.77, "As8": -0.65, "Mg73": 1.67, "C74": -0.17, "C75": -0.14, "C76": -0.09, "C77": -0.27, "C78": -0.15, "sum over the atoms from the gas": 0.23}, "gap_eV": {"r²SCAN+rVV10": 1.81, "HSE06-D3(BJ)": 2.21}, "dipole_e_Å": 0.19, "other_bonds_since_the_reactants": "As2–Mg73 formed"}, {"state": "intermediate 3", "is": "a minimum", "energy_eV": -1.0, "lengths_Å": {"Mg73–Ga5": 3.88, "C74–As8": 3.66, "Mg73–C74": 3.3, "Mg73–C75": 3.7, "Mg73–C76": 3.25, "Mg73–C77": 2.42, "Mg73–C78": 2.47}, "bonded_neighbours_Å": {"Ga5": "C75 2.17, As2 2.44, As17 2.46, As3 2.46", "As8": "Ga10 2.41, Ga11 2.41, Ga20 2.47", "Mg73": "C85 2.34, C86 2.34, C87 2.34, C84 2.34, C88 2.35, C77 2.42, C78 2.47, As2 2.59", "C74": "H79 1.08, C78 1.38, C75 1.44", "C75": "H80 1.09, C74 1.44, C76 1.44, Ga5 2.17", "C76": "H81 1.08, C77 1.38, C75 1.44", "C77": "H82 1.08, C76 1.38, C78 1.45, Mg73 2.42", "C78": "H83 1.08, C74 1.38, C77 1.45, Mg73 2.47"}, "bader_charges_e": {"Ga5": 0.86, "As8": -0.65, "Mg73": 1.68, "C74": -0.05, "C75": -0.28, "C76": -0.06, "C77": -0.23, "C78": -0.21, "sum over the atoms from the gas": 0.22}, "gap_eV": {"r²SCAN+rVV10": 1.77, "HSE06-D3(BJ)": 2.16}, "dipole_e_Å": 0.16, "other_bonds_since_the_reactants": "As2–Mg73 and Ga5–C75 formed"}, {"state": "saddle 4", "is": "a saddle", "energy_eV": 1.4, "lengths_Å": {"Mg73–Ga5": 2.77, "C74–As8": 2.21, "Mg73–C74": 2.94, "Mg73–C75": 2.37, "Mg73–C76": 2.54, "Mg73–C77": 3.01, "Mg73–C78": 3.19}, "angles_deg": {"C74–Mg73–Ga5": 73, "C75–Mg73–Ga5": 77, "C76–Mg73–Ga5": 110, "C77–Mg73–Ga5": 118, "C78–Mg73–Ga5": 98, "Mg73–C74–As8": 151}, "imaginary_wavenumber_per_cm": 125, "bonded_neighbours_Å": {"Ga5": "As3 2.49, As2 2.51, As17 2.53, Mg73 2.77", "As8": "C74 2.21, Ga10 2.45, Ga11 2.46, Ga20 2.51", "Mg73": "C87 2.31, C86 2.32, C88 2.33, C85 2.35, C84 2.36, C75 2.37, C76 2.54, Ga5 2.77", "C74": "H79 1.08, C78 1.45, C75 1.48, As8 2.21", "C75": "H80 1.08, C76 1.39, C74 1.48, Mg73 2.37", "C76": "H81 1.08, C75 1.39, C77 1.43, Mg73 2.54", "C77": "H82 1.08, C78 1.37, C76 1.43", "C78": "H83 1.08, C77 1.37, C74 1.45"}, "bader_charges_e": {"Ga5": 0.21, "As8": -0.4, "Mg73": 1.64, "C74": -0.17, "C75": -0.28, "C76": -0.15, "C77": -0.05, "C78": -0.08, "sum over the atoms from the gas": 0.28}, "gap_eV": {"r²SCAN+rVV10": 0.65, "HSE06-D3(BJ)": 0.89}, "dipole_e_Å": 0.06}, {"state": "the path's end", "is": "a minimum", "energy_eV": 0.95, "lengths_Å": {"Mg73–Ga5": 2.65, "C74–As8": 2.01, "Mg73–C74": 3.72, "Mg73–C75": 3.75, "Mg73–C76": 4.78, "Mg73–C77": 5.35, "Mg73–C78": 4.84}, "bonded_neighbours_Å": {"Ga5": "As17 2.52, As2 2.54, As3 2.54, Mg73 2.65", "As8": "C74 2.01, Ga11 2.44, Ga10 2.46, Ga20 2.51", "Mg73": "C86 2.33, C87 2.33, C85 2.35, C88 2.36, C84 2.38, Ga5 2.65, As9 3.00", "C74": "H79 1.10, C78 1.48, C75 1.49, As8 2.01", "C75": "H80 1.08, C76 1.35, C74 1.49", "C76": "H81 1.08, C75 1.35, C77 1.45", "C77": "H82 1.08, C78 1.35, C76 1.45", "C78": "H83 1.08, C77 1.35, C74 1.48"}, "bader_charges_e": {"Ga5": 0.0, "As8": -0.27, "Mg73": 1.58, "C74": -0.27, "C75": -0.07, "C76": -0.02, "C77": -0.02, "C78": -0.05, "sum over the atoms from the gas": 0.49}, "gap_eV": {"r²SCAN+rVV10": 1.14, "HSE06-D3(BJ)": 1.51}, "dipole_e_Å": 0.06, "other_bonds_since_the_reactants": "As9–Mg73 formed"}]}, "structures": {"about": "Positions in Å of the reacting groups and the atoms that hold them, with the vacuum along +z. The slab is periodic in its plane, so two bonded atoms may be printed a cell apart. The minima and saddles are r²SCAN+rVV10's.", "the path's start": "As2 3.99 1.24 15.45; As3 7.97 1.17 15.48; Ga5 6.00 2.38 14.79; As8 4.01 6.72 15.49; As9 8.00 6.78 15.48; Ga10 2.04 8.10 15.09; Ga11 5.98 7.94 14.83; As17 5.99 4.19 13.21; Ga20 3.99 5.60 13.32; Mg73 2.48 -0.70 19.10; C74 1.69 1.46 19.34; C75 3.09 1.48 19.57; C76 3.36 0.69 20.72; C77 2.13 0.19 21.20; C78 1.10 0.66 20.35; H79 1.17 1.96 18.54; H80 3.83 2.00 18.97; H81 4.33 0.52 21.16; H82 1.99 -0.43 22.08; H83 0.04 0.46 20.46; C84 3.56 -1.77 17.36; C85 3.64 -2.64 18.46; C86 2.32 -3.06 18.80; C87 1.42 -2.45 17.92; C88 2.18 -1.66 16.98; H89 4.38 -1.27 16.87; H90 4.55 -2.97 18.94; H91 2.07 -3.75 19.59; H92 0.35 -2.56 17.92; H93 1.76 -0.90 16.34", "saddle 1": "As2 3.97 1.28 15.44; As3 7.97 1.17 15.49; Ga5 6.02 2.40 14.80; As8 4.01 6.70 15.47; As9 8.01 6.77 15.48; Ga10 2.06 8.13 15.12; Ga11 5.99 7.91 14.83; As17 5.99 4.19 13.21; Ga20 3.99 5.60 13.31; Mg73 2.91 0.08 18.33; C74 2.08 2.18 18.82; C75 3.49 2.24 18.99; C76 3.84 1.35 20.04; C77 2.65 0.76 20.53; C78 1.57 1.27 19.78; H79 1.50 2.76 18.12; H80 4.17 2.86 18.42; H81 4.84 1.18 20.41; H82 2.59 0.04 21.33; H83 0.52 1.02 19.91; C84 3.66 -1.68 17.08; C85 3.79 -2.23 18.36; C86 2.49 -2.44 18.90; C87 1.55 -2.03 17.96; C88 2.24 -1.58 16.79; H89 4.46 -1.42 16.41; H90 4.72 -2.49 18.84; H91 2.28 -2.85 19.88; H92 0.48 -2.04 18.08; H93 1.80 -0.89 16.07", "saddle 2": "As2 4.02 1.29 15.22; As3 8.00 1.15 15.49; Ga5 6.10 2.43 14.78; As8 4.00 6.77 15.52; As9 8.00 6.78 15.48; Ga10 2.03 8.20 15.21; Ga11 5.99 7.94 14.84; As17 5.99 4.22 13.21; Ga20 3.97 5.63 13.36; Mg73 2.99 0.69 17.52; C74 2.06 3.34 17.49; C75 3.42 3.41 17.89; C76 3.62 2.53 18.95; C77 2.36 1.91 19.26; C78 1.41 2.40 18.34; H79 1.55 4.08 16.88; H80 4.17 4.05 17.44; H81 4.55 2.38 19.49; H82 2.16 1.24 20.09; H83 0.36 2.16 18.34; C84 3.49 -1.54 17.37; C85 3.35 -1.85 18.71; C86 1.97 -1.95 19.03; C87 1.24 -1.70 17.89; C88 2.14 -1.48 16.79; H89 4.41 -1.50 16.81; H90 4.17 -2.06 19.39; H91 1.57 -2.19 20.00; H92 0.16 -1.65 17.81; H93 1.86 -0.84 15.96", "saddle 3": "As2 4.00 0.99 15.18; As3 7.97 1.18 15.55; Ga5 5.92 2.43 15.08; As8 3.98 6.92 15.41; As9 7.97 6.83 15.49; Ga10 1.96 8.04 14.76; Ga11 6.00 8.04 14.77; As17 5.96 4.14 13.31; Ga20 4.00 5.61 13.31; Mg73 3.44 0.37 17.64; C74 3.25 3.82 17.00; C75 4.67 3.93 16.87; C76 5.27 3.06 17.79; C77 4.24 2.40 18.51; C78 3.00 2.90 18.05; H79 2.54 4.56 16.65; H80 5.18 4.71 16.32; H81 6.33 2.98 17.99; H82 4.39 1.80 19.40; H83 2.03 2.68 18.47; C84 3.39 -1.88 18.25; C85 3.71 -1.14 19.41; C86 2.60 -0.32 19.73; C87 1.59 -0.54 18.76; C88 2.08 -1.50 17.84; H89 4.02 -2.62 17.77; H90 4.63 -1.21 19.98; H91 2.52 0.35 20.57; H92 0.62 -0.07 18.72; H93 1.52 -1.90 17.01", "saddle 4": "As2 3.97 1.10 15.51; As3 7.98 1.11 15.53; Ga5 5.98 2.59 15.44; As8 3.99 6.98 15.23; As9 8.09 6.83 15.48; Ga10 1.83 8.05 14.80; Ga11 6.16 8.06 14.80; As17 5.98 4.09 13.40; Ga20 4.04 5.55 13.17; Mg73 5.46 3.17 18.10; C74 4.02 5.17 16.50; C75 5.38 5.31 17.07; C76 5.23 5.68 18.41; C77 3.83 5.62 18.74; C78 3.11 5.27 17.62; H79 3.82 4.46 15.70; H80 6.28 5.41 16.50; H81 6.02 5.99 19.07; H82 3.42 5.82 19.72; H83 2.04 5.14 17.56; C84 5.85 0.98 18.88; C85 6.87 1.81 19.39; C86 6.27 2.78 20.24; C87 4.87 2.55 20.24; C88 4.61 1.43 19.40; H89 5.99 0.15 18.20; H90 7.93 1.72 19.18; H91 6.79 3.55 20.80; H92 4.14 3.10 20.81; H93 3.64 1.00 19.20", "the path's end": "As2 4.12 1.25 15.59; As3 7.98 1.10 15.48; Ga5 6.11 2.82 15.52; As8 3.96 7.05 15.12; As9 7.95 6.77 15.44; Ga10 1.76 8.11 14.83; Ga11 6.12 8.12 14.77; As17 5.99 4.05 13.32; Ga20 4.03 5.47 13.17; Mg73 7.47 4.38 17.18; C74 4.09 5.87 16.75; C75 4.58 6.66 17.90; C76 3.63 6.67 18.86; C77 2.49 5.89 18.41; C78 2.74 5.41 17.17; H79 4.76 5.06 16.42; H80 5.55 7.15 17.93; H81 3.69 7.18 19.81; H82 1.58 5.73 18.98; H83 2.09 4.79 16.57; C84 9.18 3.26 18.40; C85 9.59 4.60 18.17; C86 8.69 5.46 18.84; C87 7.71 4.65 19.48; C88 8.01 3.29 19.21; H89 9.67 2.37 18.05; H90 10.46 4.91 17.61; H91 8.74 6.54 18.88; H92 6.89 5.01 20.09; H93 7.45 2.44 19.55"}, "run_times": ["relaxations with the learned potential PET-MAD and D3(BJ) (72 atoms): 32 s on 8 vCPUs (AMD EPYC).", "search for the step's paths with the learned potential PET-MAD and D3(BJ) (93 atoms): 3,505 s on 16 vCPUs (AMD EPYC).", "r²SCAN+rVV10 relaxation in our DFT code, with the learned potential PET-MAD choosing the steps, 4 runs (72 to 93 atoms): 72 to 424 s each on 16 vCPUs (AMD EPYC).", "r²SCAN+rVV10 single point in our DFT code, with a search for lower electronic states, 13 runs (72 to 93 atoms): 143 to 403 s each on 16 vCPUs (AMD EPYC).", "r²SCAN+rVV10 relaxation of a molecule in our DFT code, with the learned potential PET-MAD choosing the steps (21 atoms): 46 s on 8 vCPUs (AMD EPYC).", "r²SCAN+rVV10 single point of a molecule in our DFT code, with a search for lower electronic states (21 atoms): 45 s on 8 vCPUs (AMD EPYC).", "r²SCAN+rVV10 search for saddles and their ends in our DFT code, with the learned potential PET-MAD choosing the steps, 3 runs (93 atoms): 1,494 to 11,470 s each on 16 vCPUs (AMD EPYC).", "rev-vdW-DF2 single point of a molecule in our DFT code, with a search for lower electronic states (21 atoms): 21 s on 8 vCPUs (AMD EPYC).", "RPBE single point of a molecule in our DFT code, with a search for lower electronic states (21 atoms): 12 s on 8 vCPUs (AMD EPYC).", "HSE06-D3(BJ) single point of a molecule in our DFT code, with a search for lower electronic states (21 atoms): 11 s on one H200.", "rev-vdW-DF2 single point in our DFT code, with a search for lower electronic states (72 atoms): 117 s on 16 vCPUs (AMD EPYC).", "RPBE single point in our DFT code, with a search for lower electronic states (72 atoms): 109 s on 16 vCPUs (AMD EPYC).", "HSE06-D3(BJ) single point in our DFT code, with a search for lower electronic states (72 atoms): 21 s on one H200.", "rev-vdW-DF2 single points on 8 structures in our DFT code, with a search for lower electronic states (93 atoms): 1,298 s on 16 vCPUs (AMD EPYC).", "RPBE single points on 8 structures in our DFT code, with a search for lower electronic states (93 atoms): 988 s on 16 vCPUs (AMD EPYC).", "HSE06-D3(BJ) single points on 8 structures in our DFT code, with a search for lower electronic states (93 atoms): 239 s on one H200.", "r²SCAN+rVV10 force constants by finite differences in our DFT code, 9 runs (72 to 93 atoms): 1,142 to 3,054 s each on 16 vCPUs (AMD EPYC, Intel Xeon).", "r²SCAN+rVV10 force constants by finite differences in our DFT code (21 atoms): 207 s on 8 vCPUs (AMD EPYC)."]}